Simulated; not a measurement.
{"step": "SiCl3I* → SiCl3* + I*", "face": "TiSi(210)", "about": "Part of a network of reactions for the thermal atomic layer deposition of TiSi on itself. The slab was cut from the crystal at rev-vdW-DF2's lattice (a = 6.520, b = 3.632, c = 4.994 Å), and is 8.2 Å thick, with its lowest 56% of atoms held and Si outermost. In rev-vdW-DF2 it had the lowest surface energy of 38 endings of 9 low-index faces that aren't polar, each in its smallest cell, at chemical potentials midway between those of the film's equilibria with its two neighbouring solids. In rev-vdW-DF2's tests of this slab with Cl, CO and an adatom, a finer k-mesh than the energies' moved an energy of adsorption by up to 0.005 eV (0.3%), a wider cell (where the site was the same) by 0.006 eV (0.4%), and more held layers by 0.03 eV (1.6%), where the percentages are of those energies' mean size.", "method": "Plane-wave PAW DFT in our DFT code. rev-vdW-DF2 made the structures and vibrations, from starts that learned potentials proposed, and r²SCAN+rVV10, optB88-vdW and RPBE are single points on those structures. optB88-vdW is close kin to rev-vdW-DF2, so their agreement shows little, and RPBE has no dispersion, so it binds large fragments too weakly. A star marks what is adsorbed. Each fragment is alone in its cell on a clean face, where a film that grows is crowded and rough. Energies are electronic, with no zero-point energy unless they say so. The slab is Ti32Si32, with its lowest 36 atoms held, in a cell of 0.97 nm² by 27.5 Å, with a dipole correction. Its k-mesh is 2×2 shifted for structures and 3×3 shifted for energies, which are extrapolated from a Gaussian smearing of 0.2 eV. Each energy had a search for lower electronic states. rev-vdW-DF2's also tested for a magnet, and the other methods have spin only where it found one. Wavenumbers are with the slab held still, so by the reduced mass the stretch of a bond to one of its atoms is too low, by up to about half where that atom is much the lighter. Reactants and products are each at their lowest found, and apart, from runs that aren't among those timed here. For a metal complex that any cycle doses, a whole silane, H2, O2, O3 and N2O, that is only among the forms in which it lands from the gas. Free molecules and solids were relaxed in rev-vdW-DF2 too, in cells and meshes of their own, and each method has one cutoff for them and the slab. Atoms count as bonded within 1.22 times the sum of their covalent radii plus 0.1 Å, and hollows of different stacking aren't told apart.", "search": "The learned potential PET-MAD began 18 scans and 40 guesses with the bonds half made, and refined the lowest, which it also tried at 24 other places. Another learned potential climbed from 32 copies of the lowest tops. DFT tried 4 of the lowest paths, and a lower one may exist. Moves between sites and conformers are taken to be faster than the step. One calculator jumped between all these structures, which is the likely cause of any warning on its trajectory's energy.", "known_errors": ["Against 15 barriers of small molecules on Ru, Rh, Ir and NiAl, derived from measurements (three are those of functionals that match molecular beams, one of them RPBE), the mean absolute error was 0.41 eV (46% of the mean size) in rev-vdW-DF2, 0.50 (55%) in r²SCAN+rVV10, 0.35 (39%) in optB88-vdW and 0.16 (18%) in RPBE. On average rev-vdW-DF2 put the 7 from the gas 0.56 eV (77%) too low, the 5 splittings on the surface 0.29 eV (31%) too low and the 3 recombinations 0.28 eV (22%) too high. In rev-vdW-DF2, 29 differences between them of over 0.2 eV (0.87 on average) were 58% off, and 86% had the right sign. So rev-vdW-DF2 missed our pass mark (0.2 eV and 25%, with differences under 50% off and 85% right in sign). RPBE met it. Trends between faces are barely tested. No measured case had a halogen, a precursor or a large ligand, or was on Mo or a silicide.", "A random 162 steps were searched again on PET-MAD alone, about three times as hard and from another seed. In rev-vdW-DF2 its top was over 0.1 eV lower (about 14% of a typical barrier) in 24, and that much higher in 11. Only 10 of the lower ones were converged saddles that lead to the products, and those were at most 0.5 eV lower.", "As a test of the program alone, VASP made r²SCAN+rVV10 single points on the same structures for 1099 steps of smaller fragments without spin. Its barriers differed from our DFT code's by a mean 0.004 eV (0.6% of their mean size), and by at most 0.03."], "outcome": "The top is a saddle that was converged on DFT's forces, with a negative curvature along its mode. DFT relaxations from its two sides gave the structures before and after it. Those could stop at 0.05 eV/Å, so either may be a shelf and no true minimum.", "top_above_the_reactants_eV": {"r²SCAN+rVV10": 0.24, "RPBE": 0.37}, "top_above_the_free_molecule_eV": {"r²SCAN+rVV10": -0.6, "optB88-vdW": -0.75, "RPBE": 0.38, "signs": "differ, but only by RPBE's"}, "reaction_energy_eV": {"rev-vdW-DF2": -1.75, "r²SCAN+rVV10": -1.61, "optB88-vdW": -1.69, "RPBE": -1.09, "range": "0.66 eV, 43% of their mean size (0.14 eV without RPBE)", "signs": "agree"}, "rates": {"about": "By transition-state theory, at kT/h over the highest in free energy of the top and the two sides, with no tunnelling, diffusion or count of equivalent paths. Where two fragments meet, a constant is per site, and is to be multiplied by both coverages. The adsorbate's atoms vibrate harmonically on a rigid slab, with imaginary modes and those under 50 cm⁻¹ raised to that, which understates the entropy of what is loosely bound.", "°C": [200, 300, 400], "forward": {"rev-vdW-DF2_zero_point_change_to_the_top_eV": -0.02, "rev-vdW-DF2_prefactor_over_the_top_at_300_°C_per_s": "2.4e+12", "log10_rate_constant_per_s": {"rev-vdW-DF2": [10.5, 10.9, 11.1], "r²SCAN+rVV10": [10.0, 10.4, 10.7], "optB88-vdW": [10.5, 10.9, 11.1], "RPBE": [8.6, 9.3, 9.8], "range": [1.9, 1.6, 1.3], "range_without_RPBE": [0.5, 0.5, 0.4]}}, "backward": {"rev-vdW-DF2_zero_point_change_to_the_top_eV": 0.01, "rev-vdW-DF2_prefactor_over_the_top_at_300_°C_per_s": "4.1e+12", "log10_rate_constant_per_s": {"rev-vdW-DF2": [-8.2, -4.5, -2.0], "r²SCAN+rVV10": [-7.2, -3.7, -1.3], "optB88-vdW": [-7.4, -3.9, -1.5], "RPBE": [-2.9, -0.2, 1.7], "range": [5.3, 4.3, 3.7], "range_without_RPBE": [1.0, 0.8, 0.7]}}, "from_the_gas": {"about": "Of an ideal gas that is trapped at every collision, and then either leaves or takes this step, on 15 sites a nm².", "collisions_per_site_and_s_at_10_Pa": [5000.0, 4500.0, 4200.0], "log10_chance_per_collision": {"rev-vdW-DF2": [0.0, 0.0, -0.1], "r²SCAN+rVV10": [0.0, -0.1, -0.3], "optB88-vdW": [0.0, 0.0, 0.0], "RPBE": [-8.8, -7.9, -7.2], "range": [8.8, 7.9, 7.2], "range_without_RPBE": [0.0, 0.1, 0.3]}}}, "in_rev-vdW-DF2": {"apart": {"SiCl3I*": "I to 1 Ti", "SiCl3*": "Cl to 1 Ti (×2); Si to 1 Ti", "I*": "I to 2 Ti"}, "along_the_path": {"before": {"eV_against_the_top_on_the_structures_mesh": -0.18, "parting_Si2–I5_Å": 2.52, "bonded": "I to 1 Ti"}, "top": {"eV_against_the_top_on_the_structures_mesh": 0.0, "parting_Si2–I5_Å": 2.57, "bonded": "Cl to 1 Ti; I to 1 Ti"}, "after": {"eV_against_the_top_on_the_structures_mesh": -1.13, "parting_Si2–I5_Å": 4.54, "bonded": "Cl to 1 Ti; Si to 1 Si and 1 Ti; I to 2 Ti"}}, "at_the_top": {"bonds_to_the_slab_Å": {"Cl1–Ti(s)": [2.92], "I5–Ti(s)": [2.91]}, "own_bonds_Å": {"Cl1–Si2": 2.12, "Si2–Cl3": 2.06, "Si2–Cl4": 2.05, "Si2–I5": 2.57}, "bader_charges_e": {"Cl1": -0.73, "Si2": 2.28, "Cl3": -0.71, "Cl4": -0.72, "I5": -0.3}, "work_function_eV": {"clean": 4.59, "with_it": 4.39}, "d_band_centre_of_the_bonded_atoms_when_clean_eV": 0.99, "largest_move_of_a_slab_atom_Å": 0.13, "wavenumbers_cm-1": "43i 19 31 32 48 66 103 107 113 152 179 245 428 506 557", "structure_Å": "Cl1 0.00 0.00 2.51; Si2 -1.94 0.38 3.27; Cl3 -1.75 -0.11 5.26; Cl4 -2.32 2.38 3.13; I5 -3.97 -1.00 2.51; Ti(s) 0.44 0.54 -0.32; Ti(s) -4.45 -0.57 -0.33"}}, "notes": ["SiCl3I* is taken as it lands from the gas, with no full bond from its Si to the slab. A form with one may be much lower, and may be the one in which it lands on another face."], "run_times": ["a search for a fragment's poses with the learned potential PET-MAD (69 atoms): 540 s on 16 vCPUs (Intel Xeon).", "a search for a step's saddles with the learned potential PET-MAD (69 atoms): 778 s on 16 vCPUs (Intel Xeon).", "rev-vdW-DF2 search for a saddle and its ends in our DFT code, with the learned potential PET-MAD choosing the steps, 2 runs (69 atoms): 354 to 1,494 s each on 16 vCPUs (Intel Xeon).", "rev-vdW-DF2 relaxation of a slab in our DFT code (64 atoms): 52 s on 16 vCPUs (Intel Xeon).", "rev-vdW-DF2 single point on a slab in our DFT code, with a search for lower electronic states, 3 runs (64 to 69 atoms): 33 to 599 s each on 16 vCPUs (AMD EPYC, Intel Xeon).", "r²SCAN+rVV10 single point on a slab in our DFT code, with a search for lower electronic states, 2 runs (64 to 69 atoms): 89 to 351 s each on 16 vCPUs (AMD EPYC, Intel Xeon).", "optB88-vdW single point on a slab in our DFT code, with a search for lower electronic states, 2 runs (64 to 69 atoms): 43 to 51 s each on 16 vCPUs (Intel Xeon).", "RPBE single point on a slab in our DFT code, with a search for lower electronic states, 2 runs (64 to 69 atoms): 33 to 61 s each on 16 vCPUs (AMD EPYC, Intel Xeon).", "searches for saddles and their ends with a learned potential, and not DFT (69 atoms): 19 s on one shared H100.", "rev-vdW-DF2 force constants of an adsorbate by finite differences in our DFT code (69 atoms): 277 s on 16 vCPUs (AMD EPYC)."]}